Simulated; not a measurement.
{"formula": "Sc2Au2Sn", "space_group": "P4/mbm", "property": "orbital make-up of the electronic states", "method": {"name": "r²SCAN, with Löwdin's projections of the states", "program": "our DFT code", "known_error": "In our tests on 61 crystals, our DFT code and VASP agreed within 0.05 eV on a centre and 1 point on a share nine times in ten, but another choice of orbitals often changes a share by 10 to 60% of itself, and typically moves a centre by 0.1 eV, or by 0.3 for an early metal's d and 0.7 for a metal's p."}, "notes": ["Our DFT code projects the states on free atoms' orbitals, made orthogonal by Löwdin's method, and our own script averages over energy, so counts and shares are approximate.", "A shell's centre is the mean energy of the middle 80% of its filled states, over all its element's atoms, and its marks are the means around their 10% and 90% points. Its count includes its share of the bonds, so a formally empty shell has one too.", "Energies are from the Fermi level, and states are counted down to −12 eV, or −17 for Sc 3d, Sn 5s and Sn 5p. A shell may have gaps between its marks, so its centre is a mean and needn't be a level. Weight in a distant band can pull a mark far out, and the centre too.", "Densities of states are of both spins, and are converged to about 5%, except beside narrow peaks and in dips. Those at the Fermi level are averaged over about 0.1 eV, so beside a steep edge they take in its tail.", "The rest of the states lies in shells that aren't named, such as most elements' outer s, or in no orbital, as between the atoms. Most metals' empty p shells aren't projected on, so their neighbours' counts and shares take in part of that weight.", "The d shell of Sc is wide enough to take in part of the neighbours' states, so its weight in the filled states and at the Fermi level can be too high.", "These states are calculated without spin–orbit coupling, which would split Au 5d and Sn 5p.", "The remaining notes are on the crystal's structure and ground state.", "A real form can lie above another if it is made at high pressure or temperature. DFT can also misrank two forms, as r²SCAN puts rutile above anatase, and hcp Co above bcc."], "structure": {"cell": {"a": 7.608, "c": 3.516}, "sites": [["Sc", "4g", 0.1671, 0.6671, 0], ["Au", "4h", 0.3701, 0.8701, 0.5], ["Sn", "2b", 0, 0, 0.5]], "relaxed_in": "r²SCAN", "starting_structure": "a calculated one from the Materials Project"}, "values": {"filled_shells": {"Sc 3d": {"electrons_per_atom": 1.9, "centre_eV": -2.51, "lower_mark_eV": -6.3, "upper_mark_eV": -0.3}, "Au 5d": {"electrons_per_atom": 9.6, "centre_eV": -5.52, "lower_mark_eV": -6.5, "upper_mark_eV": -4.3}, "Sn 5s": {"electrons_per_atom": 1.5, "centre_eV": -7.7, "lower_mark_eV": -9.5, "upper_mark_eV": -3.1}, "Sn 5p": {"electrons_per_atom": 3.1, "centre_eV": -3.16, "lower_mark_eV": -6.5, "upper_mark_eV": -0.9}}, "states_at_the_fermi_level_per_eV_per_atom": 0.34, "mean_states_per_eV_per_atom_in_ranges_from_the_fermi_level": {"−1.5 to 0 eV": 0.47, "−0.3 to 0 eV": 0.37, "0 to 0.3 eV": 0.44, "0 to 1.5 eV": 0.84}, "shares_at_the_fermi_level_percent": {"Sc 3d": 59, "Sn 5p": 13, "Au 5d": 5, "Sn 5s": 2, "the rest": 22}, "states_at_the_fermi_level_per_eV_per_atom_of_its_element": {"Sc 3d": 0.51, "Au 5d": 0.043, "Sn 5s": 0.029, "Sn 5p": 0.22}}, "ground_state": {"method": "r²SCAN", "program": "our DFT code", "energy_above_hull_meV_per_atom": 50, "magnetic_order": "none"}, "notes_on_the_results": {"notes": ["Within 1.5 eV of the Fermi level the density of states, per eV and atom and averaged over about 0.1 eV, is highest (1.96) at +1.45 eV. Within 1.5 eV of the Fermi level it is lowest (0.34) at the Fermi level.", "The remaining notes are on the crystal's structure and ground state.", "Another structure of this formula, one from the Materials Project in space group P4_2/mnm, lies 17 meV per atom below the crystal."]}, "run_times": {"this_property": ["Our DFT code, r²SCAN single point with density of states (10 atoms, 250 k-points, 1,539-point k-mesh for the density of states): 13 s on 16 vCPUs (AMD EPYC)."]}}